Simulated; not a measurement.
{"formula": "C7H8AgN3O4", "space_group": "P-1", "property": "band gap", "method": {"name": "HSE06, without phonons or spin–orbit coupling, but for the values that name the coupling", "program": "dft", "known_error": ""}, "notes": ["Coordinates of k are in the reciprocal axes of the conventional cell."], "values": {"band_gap_eV": 2.52, "gap_type": "direct", "valence_top_at": "zone-boundary point k = (0, 0, 0.5)", "conduction_bottom_at": "zone-boundary point k = (0, 0, 0.5)", "least_direct_gap_eV": 2.52, "band_gap_with_spin_orbit_eV": 2.51}, "structure": {"cell": {"a": 7.086, "b": 7.184, "c": 9.884, "alpha": 86.62, "beta": 79.41, "gamma": 61.25}, "sites": [["Ag", "1a", 0, 0, 0], ["Ag", "1c", 0, 0.5, 0], ["C", "2i", 0.2436, 0.285, 0.4445], ["C", "2i", 0.2732, 0.3683, 0.198], ["C", "2i", 0.3176, 0.2423, 0.5694], ["C", "2i", 0.3645, 0.3167, 0.3277], ["C", "2i", 0.3547, 0.7491, 0.5362], ["C", "2i", 0.4308, 0.695, 0.6635], ["C", "2i", 0.4783, 0.7776, 0.4218], ["O", "2i", 0.0169, 0.213, 0.6738], ["O", "2i", 0.1036, 0.3489, 0.1959], ["O", "2i", 0.2517, 0.1824, 0.7998], ["O", "2i", 0.3619, 0.4287, 0.0961], ["N", "2i", 0.1887, 0.211, 0.6872], ["N", "2i", 0.267, 0.8867, 0.105], ["N", "2i", 0.311, 0.656, 0.7708], ["H", "2i", 0.0885, 0.2953, 0.438], ["H", "2i", 0.17, 0.6584, 0.7611], ["H", "2i", 0.1973, 0.7633, 0.5295], ["H", "2i", 0.2322, 0.8016, 0.1817], ["H", "2i", 0.2689, 1.0121, 0.146], ["H", "2i", 0.3755, 0.605, 0.858], ["H", "2i", 0.4151, 0.7898, 0.047], ["H", "2i", 0.4222, 0.8144, 0.3244]], "relaxed_in": "r²SCAN+rVV10", "starting_structure": "a measured one from the Crystallography Open Database"}, "ground_state": {"method": "r²SCAN+rVV10", "program": "dft", "energy_above_hull_meV_per_atom": 297, "band_gap_eV": 1.66, "magnetic_order": "none"}, "notes_on_the_results": {"notes": ["The gap with spin–orbit coupling is HSE06's, less the 0.01 eV that the coupling takes from the gap in r²SCAN on this structure.", "The remaining notes are on the crystal's structure and ground state.", "Its volume ends 5% smaller than in the measured structure from which it began. The calculation leaves out thermal and zero-point expansion."]}, "run_times": {"this_property": ["HSE06 single point with band energies (46 atoms, 24 k-points, bands at 4 k-points): 50 s on 32 vCPUs (Intel Xeon).", "r²SCAN single point, 2 runs (46 atoms): 9 s (24 k-points) and 25 s (100 k-points) on 16 vCPUs (Intel Xeon).", "r²SCAN single point with band energies, 2 runs (46 atoms, 24 k-points): 12 s (bands at 14 k-points) and 29 s (bands at 104 k-points) on 16 vCPUs (Intel Xeon).", "r²SCAN+SOC single point with band energies (46 atoms, 24 k-points, with a search for the band edges over many further k-points): 36 s on 16 vCPUs (Intel Xeon).", "Together these used 56 vCPU-minutes.", "Of these, the runs added for a study of the band edges with spin–orbit coupling (methods run: r²SCAN, r²SCAN+SOC) used 30 vCPU-minutes.", "A calculation may also rest on runs that weren't added for it."]}}